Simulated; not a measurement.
{"formula": "NaCuHfSeS2", "space_group": "Cmcm", "property": "spin–orbit splittings at the band edges", "method": {"name": "r²SCAN with spin–orbit coupling", "program": "dft", "known_error": "In our tests on 11 semiconductors with no atom heavier than tellurium, r²SCAN's split-off energies were typically 5% under the measured ones (in Carrier and Wei, arXiv:cond-mat/0403409), while its gaps are usually too narrow, and its spin splittings have had only one test against measurement (Sakano et al., arXiv:1205.3005)."}, "notes": ["The bands, and so the gap, were made self-consistent with spin–orbit coupling, with no atom moved.", "The crystal has an inversion, which with time reversal keeps every level twofold, so no band's spins are split.", "Coordinates of k are in the reciprocal axes of the conventional cell.", "The remaining notes are on the crystal's structure and ground state.", "r²SCAN puts Cu's and Ag's filled d levels too high, so such a compound's gap is typically 0.6 to 1.1 eV too narrow, and can close."], "values": {"r²SCAN_gap_without_the_coupling_eV": 0.7, "r²SCAN_gap_with_the_coupling_eV": 0.7, "valence_top_at": "zone-boundary point k = (0, 1, 0)", "conduction_bottom_at": "zone-boundary point k = (0, 1, 0)", "valence_spin_splitting_meV": 0, "valence_spin_splitting_coefficient_α_eV_Å": 0, "conduction_spin_splitting_meV": 0, "conduction_spin_splitting_coefficient_α_eV_Å": 0}, "structure": {"cell": {"a": 3.708, "b": 13.262, "c": 9.959}, "sites": [["Na", "4c", 0, 0.2347, 0.25], ["Cu", "4c", 0, 0.5302, 0.25], ["Hf", "4a", 0, 0, 0], ["Se", "4c", 0, 0.9125, 0.25], ["S", "8f", 0, 0.3748, 0.5613]], "relaxed_in": "r²SCAN", "starting_structure": "a calculated one from the Open Quantum Materials Database"}, "ground_state": {"method": "r²SCAN", "program": "dft", "energy_above_hull_meV_per_atom": 16, "magnetic_order": "none"}, "notes_on_the_results": {"notes": ["Without the coupling, neither edge is a threefold level that lies clear of the other bands, so no split-off energy is given."]}, "run_times": {"this_property": ["r²SCAN+SOC single point with band energies (12 atoms, 80 k-points, with a search for the band edges over many further k-points): 9 s on 16 vCPUs (AMD EPYC)."]}}